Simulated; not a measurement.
{"fragment": "CH2OH", "formula": "CH3O", "covered_by": "CH2CHCH2*, 3 in the cell, or 2.8 a nm²", "face": "Rh(211)", "about": "Part of a network of reactions for the thermal atomic layer deposition of Rh on itself. The slab was cut from the crystal at rev-vdW-DF2's lattice (a = 3.811 Å), and is 8.4 Å thick, with its lowest 50% of atoms held. It has (111) terraces three atoms wide, between (100) steps. In rev-vdW-DF2's tests of this slab with Cl, CO and an adatom, a finer k-mesh than the energies' moved an energy of adsorption by up to 0.02 eV (1.3%), a wider cell (where the site was the same) by 0.006 eV (0.4%), and more held layers by 0.03 eV (1.7%), where the percentages are of those energies' mean size. The clean slab has no moment in rev-vdW-DF2, but r²SCAN+rVV10 has a magnetic state that is 2 meV an atom lower, which isn't used.", "method": "Plane-wave PAW DFT in our DFT code. rev-vdW-DF2 made the structures and vibrations, from starts that learned potentials proposed, and r²SCAN+rVV10, optB88-vdW and RPBE are single points on those structures. optB88-vdW is close kin to rev-vdW-DF2, so their agreement shows little. RPBE has no dispersion, so it binds large fragments too weakly, to the slab and to each other. A star marks what is adsorbed. Energies are electronic, with no zero-point energy unless they say so. PET-MAD ran with D3 dispersion. The slab is Rh72, with its lowest 36 atoms held, in a cell of 1.07 nm² by 25 Å, with a dipole correction. Its k-mesh is 2×2 shifted for structures and 3×3 for energies, which are extrapolated from a Gaussian smearing of 0.2 eV. Each energy had a search for lower electronic states. rev-vdW-DF2's also tested for a magnet, and the other methods have spin only where it found one. In a bond or a structure the slab's atoms are marked (s) and the layer's (l), and z is from the slab's highest atom under the layer alone. Atoms count as bonded within 1.22 times the sum of their covalent radii plus 0.1 Å, and hollows of different stacking aren't told apart. Wavenumbers are with the slab held still, so by the reduced mass the stretch of a bond to one of its atoms is too low, by up to about half where that atom is much the lighter. The layer is held still too, so the stretch of a heavy atom's bond to one of its light atoms can be several times too low. The layer's copies are spectators, and whatever the equation names is added to them. Every structure has that same count, which stay whole on the slab but are arranged anew, and its energy is taken against the layer alone, as its own search arranged it, which needn't be the lowest way. What is added can squeeze the spectators into the rest of a small cell, which can cost more than on a wide face at this coverage. Only a metal atom that is added, bare or in a complex, may bond to spectators, and not if one of its ligands is their like. Any other bond to one counts as another species, and so as another step. Whether such a layer would form, or last at a process's temperature, isn't tested here.", "the_layer_alone_in_rev-vdW-DF2": {"copies_by_their_bonds": {"C to 1 Rh (×3)": 3}}, "known_errors": ["Against 9 binding energies of H, O and small molecules on Ru, Rh and Ir, derived from measurements, the mean absolute error was 0.33 eV (29% of the mean size) in rev-vdW-DF2, 0.49 (43%) in r²SCAN+rVV10, 0.33 (29%) in optB88-vdW and 0.29 (25%) in RPBE. In rev-vdW-DF2, all of them were too strong. RPBE's error is mostly that of NH₃ and two alkanes, which it binds too weakly or not at all. In rev-vdW-DF2, 7 differences between them of over 0.2 eV (0.61 on average) were 25% off, and 100% had the right sign. So rev-vdW-DF2 missed our pass mark (0.2 eV and 25%, with differences under 50% off and 85% right in sign). Trends between faces are barely tested. No measured case had a halogen, a precursor or a large ligand, or was on Mo or a compound.", "That check is of clean faces. Among spectators only two values were checked, water's binding among O on Ru and CO's barrier to burning among O on Rh (with 0.44 of a layer, against the measured 0.5), and the mean absolute error was 0.18 eV (20% of the mean size) in rev-vdW-DF2, 0.33 (37%) in r²SCAN+rVV10, 0.18 (21%) in optB88-vdW and 0.27 (30%) in RPBE. These are too few for a pass.", "A lower arrangement may exist. A fragment that is no step's reactant has seldom had such a start.", "Of 161 random states and tops on covered faces, a search twice as long from another seed found one lower by over 0.1 eV for 29 (18%), by 1.12 eV at most, and only a higher one for 25. It found one for 1 of the 2 that had none.", "In 14 random cases with no spin in the narrower cells, VASP's r²SCAN+rVV10 gave the saddles' heights over their two ends within 0.008 eV of this program's on average (1.0% of their mean size), and 0.04 eV at worst."], "search": "The learned potential PET-MAD relaxed 68 starts, and then 32 changes to the lowest. Some were set aside, as it bonded to a spectator (10 starts); a spectator broke up (6 starts). Another learned potential relaxed the lowest again. DFT relaxed 5 of the proposed structures.", "reaction": "CH4(g) + H2O(g) → CH2OH* + 1.5 H2(g)", "its_energy_eV": {"covered": {"rev-vdW-DF2": 0.95, "r²SCAN+rVV10": 0.93, "optB88-vdW": 0.9, "RPBE": 1.99, "range": "1.09 eV, 91% of their mean size (0.05 eV without RPBE)", "signs": "agree"}, "clean": {"rev-vdW-DF2": 0.56, "r²SCAN+rVV10": 0.53, "optB88-vdW": 0.54, "RPBE": 1.35}}, "rise_from_the_clean_face_eV": {"rev-vdW-DF2": 0.39, "r²SCAN+rVV10": 0.4, "optB88-vdW": 0.36, "RPBE": 0.64, "range": "0.28 eV, 63% of their mean size (0.04 eV without RPBE)", "signs": "agree"}, "in_rev-vdW-DF2": {"bonded": "C to 1 Rh; O to 1 Rh", "bonded_on_the_clean_face": "C to 1 Rh; O to 1 Rh", "bonds_to_the_slab_Å": {"C1–Rh(s)": [2.06], "O4–Rh(s)": [2.3]}, "own_bonds_Å": {"C1–H2": 1.1, "C1–H3": 1.1, "C1–O4": 1.45, "O4–H5": 0.99}, "bader_charge_e": -0.12, "bader_charges_e": {"C1": 0.3, "H2": 0.02, "H3": 0.03, "O4": -1.01, "H5": 0.54}, "work_function_eV": {"the_layer_alone": 4.25, "with_it": 4.2}, "wavenumbers_cm-1": "136 150 176 279 501 611 678 843 1054 1103 1286 1377 2959 3038 3265", "to_the_nearest_spectators_Å": ["H2–H(l) 2.07", "H3–H(l) 2.07", "H5–C(l) 2.78"], "structure_Å": "C1 0.00 0.00 1.19; H2 0.65 0.46 1.94; H3 -0.17 -1.07 1.39; O4 -1.26 0.72 1.25; H5 -1.95 0.10 0.89; Rh(s) 0.86 0.16 -0.67; Rh(s) -1.18 1.84 -0.75; H(l) 2.20 1.68 2.61; H(l) -0.03 -2.98 2.19; C(l) -3.16 -2.13 2.03"}, "run_times": ["a search for a fragment's layers with the learned potential PET-MAD (152 atoms): 5,100 s on 16 vCPUs (AMD EPYC).", "anneals by molecular dynamics, and relaxations with a learned potential, and not DFT (96 atoms): 37 s on one shared H100.", "relaxations with a learned potential, and not DFT, 2 runs (96 to 101 atoms): 2 to 3 s each on one shared H100.", "rev-vdW-DF2 relaxation of a slab in our DFT code, 9 runs (96 to 101 atoms): 148 to 557 s each on 16 vCPUs (AMD EPYC, Intel Xeon).", "rev-vdW-DF2 single point on a slab in our DFT code, with a search for lower electronic states, 4 runs (96 to 101 atoms): 27 to 535 s each on 16 vCPUs (AMD EPYC, Intel Xeon).", "a search for a fragment's poses with the learned potential PET-MAD (77 atoms): 210 s on 16 vCPUs (AMD EPYC).", "a search for a fragment's poses among spectators with the learned potential PET-MAD (101 atoms): 743 s on 16 vCPUs (Intel Xeon).", "r²SCAN+rVV10 single point on a slab in our DFT code, with a search for lower electronic states, 2 runs (96 to 101 atoms): 517 to 680 s each on 16 vCPUs (Intel Xeon).", "optB88-vdW single point on a slab in our DFT code, with a search for lower electronic states, 2 runs (96 to 101 atoms): 76 to 161 s each on 16 vCPUs (AMD EPYC, Intel Xeon).", "RPBE single point on a slab in our DFT code, with a search for lower electronic states, 2 runs (96 to 101 atoms): 45 to 71 s each on 16 vCPUs (AMD EPYC, Intel Xeon).", "rev-vdW-DF2 force constants of an adsorbate by finite differences in our DFT code (101 atoms): 744 s on 16 vCPUs (AMD EPYC)."]}